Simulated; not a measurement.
{"formula": "La3CuSe6", "space_group": "P2_1/m", "property": "spin–orbit splittings at the band edges", "method": {"name": "r²SCAN with spin–orbit coupling", "program": "dft", "known_error": "In our tests on 11 semiconductors with no atom heavier than tellurium, r²SCAN's split-off energies were typically 5% under the measured ones (in Carrier and Wei, arXiv:cond-mat/0403409), while its gaps are usually too narrow, and its spin splittings have had only one test against measurement (Sakano et al., arXiv:1205.3005)."}, "notes": ["The bands, and so the gap, were made self-consistent with spin–orbit coupling, with no atom moved.", "The crystal has an inversion, which with time reversal keeps every level twofold, so no band's spins are split.", "Coordinates of k are in the reciprocal axes of the conventional cell.", "The remaining notes are on the crystal's structure and ground state.", "r²SCAN+rVV10 puts Cu's and Ag's filled d levels too high, so such a compound's gap is typically 0.6 to 1.1 eV too narrow, and can close."], "values": {"r²SCAN_gap_without_the_coupling_eV": 1.13, "r²SCAN_gap_with_the_coupling_eV": 1.12, "valence_top_at": "zone-boundary point k = (0.5, 0, 0)", "conduction_bottom_at": "Γ", "valence_spin_splitting_meV": 0, "valence_spin_splitting_coefficient_α_eV_Å": 0, "conduction_spin_splitting_meV": 0, "conduction_spin_splitting_coefficient_α_eV_Å": 0}, "structure": {"cell": {"a": 7.259, "b": 17.357, "c": 8.192, "beta": 90.83}, "sites": [["La", "2e", 0.2292, 0.25, 0.0494], ["La", "2e", 0.7648, 0.25, 0.5574], ["La", "4f", 0.2535, 0.086, 0.4385], ["La", "4f", 0.2817, 0.5901, 0.0536], ["Cu", "4f", 0.0989, 0.0274, 0.7998], ["Se", "2e", 0.1148, 0.25, 0.3908], ["Se", "2e", 0.861, 0.25, 0.9065], ["Se", "4f", 0.1109, 0.0797, 0.0854], ["Se", "4f", 0.1134, 0.5818, 0.3927], ["Se", "4f", 0.4166, -0.0003, 0.7445], ["Se", "4f", 0.4136, 0.179, 0.7403], ["Se", "4f", 0.4308, 0.6784, 0.7486]], "relaxed_in": "r²SCAN+rVV10", "starting_structure": "a guess, made by putting other elements into another crystal's structure, and relaxing or resizing it with learned potentials"}, "ground_state": {"method": "r²SCAN+rVV10", "program": "dft", "energy_above_hull_meV_per_atom": 9, "magnetic_order": "none"}, "notes_on_the_results": {"notes": ["Without the coupling, neither edge is a threefold level that lies clear of the other bands, so no split-off energy is given.", "The remaining notes are on the crystal's structure and ground state.", "An estimate puts this formula's other structure higher. It rests on a stored DFT result in the DFT code's r²SCAN+D4, shifted by a fit to the scale of the DFT code's r²SCAN+rVV10. Only the shift depends on a structure that a learned potential relaxed."]}, "run_times": {"this_property": ["r²SCAN single point, 2 runs (40 atoms): 9 s (12 k-points) and 30 s (48 k-points) on 16 vCPUs (AMD EPYC).", "r²SCAN single point with band energies, 3 runs (40 atoms, 12 k-points): from 24 s (bands at 10 k-points) to 86 s (bands at 43 k-points) on 16 vCPUs (Intel Xeon), summing to 3.1 min.", "r²SCAN+SOC single point with band energies (40 atoms, 12 k-points, with a search for the band edges over many further k-points): 1.9 min on 16 vCPUs (Intel Xeon).", "Together these used 90 vCPU-minutes."]}}